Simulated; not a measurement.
{"formula": "GeSi", "crystal": "ordered SiGe", "space_group": "F-43m", "property": "how much a point defect lowers the lattice thermal conductivity", "of": {"defect": "F between the atoms", "charge": 1, "unpaired_electrons": 0, "masses_amu": {"F": 19.0}, "1e20_per_cm3_as_percent_of_the_atoms": 0.21}, "series": ["Defects between the atoms in ordered SiGe, at a charge of +1, as scatterers of heat", "F between the atoms in ordered SiGe, at each charge, as a scatterer of heat", "F between the atoms in different crystals, at a charge of +1, as a scatterer of heat"], "method": {"programs": "VASP 6.6.1 for the forces, phono3py 4.13 for three-phonon scattering and the Boltzmann equation, FourPhonon 1.3 for four-phonon scattering, and our own scripts for the sum over the three lowest branches, isotope scattering (by Tamura's formula), relaxations, force constants and T-matrix", "steps": ["The defect's spin and starting structure were taken from a separate search of ours in VASP, among several structures. By that search's energies in r²SCAN, set against HSE06's band edges, this is its stable charge for Fermi levels from 0 to 0.31 eV above the valence-band top, in a gap of 1.09 eV.", "It was relaxed in r²SCAN in supercells of 64 and 216 sites, and from r²SCAN's structure in HSE06 and in PBEsol in 64, each at that method's own lattice constants, in a uniform background charge. Since one k-point can distort a defect in the small supercell, r²SCAN relaxed it there with 4 symmetric ones, and the force that one alone then leaves was taken out of the other two methods' first relaxations. Its distances and stretching constants are given for the large supercell in r²SCAN, and for the small one in the other two.", "In each of those, force constants were calculated for the guest and its first neighbours, and for any far-moved or spin-bearing atoms and their neighbours, by moves of ±0.02 Å, with symmetry used for equivalent atoms. HSE06 and PBEsol take the change from the small supercell to the large one from r²SCAN. Further out, to about 11 Å, the change in the force constants comes from the defect's strain and the pure crystal's third-order constants.", "Each phonon's rate of scattering is the T-matrix's, which holds to all orders for one defect in an endless crystal (after Mingo and others, 2010). It's averaged over the defect's orientations, multiplied by the concentration, and added to the phonon's other rates. A rate that is given for a frequency is a weighted mean over the phonons within about 12% of it, each scaled to it as the fourth power (or within about 20% and as the square, for the pure crystal's). So near a sharp resonance it can be far from the rate at that very frequency. Mass and bonds interfere, so their separate parts don't add up to the whole. A resonance here is a frequency at which one scattering channel's phase shift rises through an odd multiple of π/2, where that channel scatters as strongly as it can. It may be sharp or very broad, and is counted only if the shift goes on by at least 0.1π before it falls back. The shifts are found with the crystal's spectrum smoothed over about 0.2% of its highest frequency, so a resonance that needs a sharper feature of that spectrum, such as a flat band's edge, isn't counted. In 200 tests on coarser grids of frequencies and wavevectors, 96% gave the same result within 3%. In the others the lowest resonance moved by up to 60%, or was found on only one grid.", "The pure crystal was relaxed in each method, at 0 K and with no thermal expansion. HSE06's was relaxed in r²SCAN with the hybrid's change in the forces and stress added, as found in a supercell of 64 atoms.", "Its harmonic force constants come from moving each atom by ±0.02 Å, in r²SCAN in a supercell of 216 atoms. HSE06's and PBEsol's are those, plus the method's own difference from r²SCAN in 64 atoms. Each supercell has one k-point, away from Γ, and a cutoff of 420 eV. The host's Ge has its d shell in the PAW core. The dipoles' long-range part has VASP's Born charges in PBEsol, and the electronic permittivity in r²SCAN from our DFT code.", "Its third- and fourth-order constants were fitted to the forces in small, randomly shaken supercells, in r²SCAN and in PBEsol. HSE06 has no fit of its own. It takes r²SCAN's, with the third order multiplied by 1.01, the ratio of the two methods' cubic forces in one shaken supercell.", "The conductivity is the lattice's alone, with three-phonon, four-phonon and natural isotope scattering, and is a mean over directions unless one is named. Relaxation times were summed over a mesh of 29,791 wavevectors, except in the three lowest branches, which our own script summed over 6,000 distinct ones that crowd towards Γ. There the three- and four-phonon rates are interpolated, with the three-phonon ones near Γ calculated on meshes two and four times as fine. For longer waves than were calculated, both are taken to fall as the square of the frequency. What the full solution of the Boltzmann equation adds to the relaxation times' result was taken from a mesh of 9,261 wavevectors, and the tunnelling between branches was added."], "known_error": "This method missed our pass mark against measurements at 300 K. For 11 impurities that give few free carriers, r²SCAN's added thermal resistivity is typically off by a factor of 1.6, either way, where the mark was 1.5. The worst three are off by 2.5 to 3, and the conductivity itself typically by 22%. Of 21 pairs of their samples that differ clearly, 15 are in the right order. A twelfth impurity gave no result. No interstitial is in that check. It's much worse for dopants that give free carriers. For five in Si, 3C-SiC and GaN, the measured added resistivity is typically four times r²SCAN's, and can be far more, probably because the carriers' own scattering is left out. So these values aren't those of a crystal with that many free carriers. The change in the force constants is cut off beyond the nearest atoms, in every method alike. Against r²SCAN's own forces for a frozen sound wave, on ten dopants, that put the bonds' part of the scattering off by about 10% in the middle of the acoustic band, and by a typical factor of 1.5 (2.7 at worst) at the lowest frequencies tested, either way. Against published calculations of 12 defects, r²SCAN's added resistivity is within 40% for nine. For three shallow dopants it's about two to four times smaller than theirs, which we haven't explained."}, "results": {"r²SCAN": {"mean_conductivity_at_300_K_without_free_carriers_W_per_m_K": {"pure": 128, "1e17 per cm³": 128, "1e18 per cm³": 125, "1e19 per cm³": 110, "1e20 per cm³": 62.8, "1e21 per cm³": 21.0}, "defects_per_cm3_that_lower_it_by": {"a tenth": 6.4e+18, "half": 9.5e+19}, "with_1e20_defects_per_cm3": {"fall_at_300_K_percent": 51, "added_thermal_resistivity_at_300_K_m_K_per_kW": 8.1, "conductivity_at_300_K_with_part_of_the_scattering_W_per_m_K": {"the change of the bonds alone, as if the guest had no mass": 53.9}, "other_conductivities_W_per_m_K": {"at 200 K": {"pure": 194, "with_defects": 83.4}, "at 400 K": {"pure": 95.0, "with_defects": 51.7}, "at 600 K": {"pure": 61.1, "with_defects": 38.5}, "with boundaries that limit free paths to 20 nm, at 300 K": {"pure": 10.5, "with_defects": 8.47}, "with boundaries that limit free paths to 100 nm, at 300 K": {"pure": 29.5, "with_defects": 19.1}, "with boundaries that limit free paths to 1000 nm, at 300 K": {"pure": 73.1, "with_defects": 38.0}}, "below_which_half_of_the_heat_is_carried_by_relaxation_times_at_300_K": {"frequency_THz": {"pure": 2.1}, "free_path_nm": {"pure": 780}}, "mean_scattering_rates_of_phonons_at_300_K_per_ns": {"0.5 THz": {"by_the_defects": 13, "by_their_bonds_alone": 0.037, "in_the_pure_crystal": 0.74}, "1 THz": {"by_the_defects": 0.4, "by_their_bonds_alone": 6.1, "in_the_pure_crystal": 1.9}, "1.5 THz": {"by_the_defects": 37, "by_their_bonds_alone": 5.7, "in_the_pure_crystal": 2.6}, "2 THz": {"by_the_defects": 5.0, "by_their_bonds_alone": 53, "in_the_pure_crystal": 4.0}, "3 THz": {"by_the_defects": 43, "by_their_bonds_alone": 52, "in_the_pure_crystal": 22}, "4 THz": {"by_the_defects": 61, "by_their_bonds_alone": 34, "in_the_pure_crystal": 33}}}, "lowest_resonance": {"frequency_THz": 0.55}, "the_guest's_neighbours": [{"to": "1 Si", "distance_Å": 1.69, "stretching_constant_eV_per_Å2": 13.9}, {"to": "1 Ge", "distance_Å": 1.98, "stretching_constant_eV_per_Å2": 3.3}, {"to": "1 Ge", "distance_Å": 3.01, "stretching_constant_eV_per_Å2": 1.4}, {"to": "1 Si", "distance_Å": 3.11, "stretching_constant_eV_per_Å2": 1.1}, {"to": "1 Ge", "distance_Å": 3.16, "stretching_constant_eV_per_Å2": 1.0}, {"to": "1 Si", "distance_Å": 3.19, "stretching_constant_eV_per_Å2": 1.0}], "principal_stiffnesses_against_moving_that_atom_alone_eV_per_Å2": {"F": [0.6, 1.1, 22.9]}}, "HSE06": {"no_result": "In r²SCAN, its distortion in the large supercell is much like that in the small one, but turned or mirrored. So the force constants that HSE06 takes from r²SCAN don't fit its own, and no values are given."}, "PBEsol": {"no_result": "In r²SCAN, its distortion in the large supercell is much like that in the small one, but turned or mirrored. So the force constants that PBEsol takes from r²SCAN don't fit its own, and no values are given."}}, "agreement": "Fewer than two methods gave a result, so there's nothing to compare.", "structure": {"host": {"cell_in_Å": {"r²SCAN": {"a": 5.553}, "HSE06": {"a": 5.546}, "PBEsol": {"a": 5.56}}, "sites_in_r²SCAN": [["Ge", "4a", 0.0, 0.0, 0.0], ["Si", "4c", 0.25, 0.25, 0.25]], "starting_structure": "a calculated one from the Materials Project"}, "the_guest's_place_in_r²SCAN_as_fractions_of_the_cell": [0.138, 0.845, 0.902], "nearby_atoms_in_r²SCAN_in_Å_from_the_guest_with_x_along_a_and_y_in_the_plane_of_a_and_b": [["F", 0.0, 0.0, 0.0], ["Si", 0.93, -0.84, -1.13], ["Ge", -1.18, 1.28, 0.95], ["Ge", 2.14, -2.05, 0.52], ["Si", -2.28, -0.52, 2.05], ["Ge", -0.76, -2.0, -2.33], ["Si", 0.62, 2.37, 2.04], ["Ge", 2.09, 0.86, -2.31], ["Si", -2.25, 2.35, -0.87], ["Si", 0.62, -3.3, 1.91], ["Ge", -0.75, -1.9, 3.31], ["Si", 3.4, -0.53, 1.91], ["Ge", 1.99, 0.85, 3.31], ["Si", -2.14, -3.3, -0.84], ["Ge", -3.55, -1.9, 0.54], ["Si", 3.4, 2.24, -0.84], ["Ge", 2.0, 3.65, 0.53], ["Si", -2.14, -0.53, -3.63], ["Ge", -3.55, 0.84, -2.23]]}, "notes": {"on all the methods": ["These values are for this defect alone, spread at random, with no clusters or precipitates. The higher concentrations may be far more than the crystal can dissolve.", "A charged defect comes with free carriers or with other defects that balance its charge, and their own scattering is left out, as is any heat that carriers conduct. For a shallow dopant, the free carriers can scatter more than the dopant does.", "Spin–orbit coupling is left out.", "In r²SCAN, the added resistivity at 1e20 per cm³ changes by 0.95% without the finest mesh of wavevectors, by relaxation times.", "In the small supercell, one k-point leaves a force of up to 0.10 eV/Å in r²SCAN on the structure that was relaxed with several. So the defect feels its periodic images strongly there, and the other methods' differences from r²SCAN are less sure.", "The real material's atoms are disordered, which scatters phonons strongly. This ordered model conducts much better, so a defect lowers its conductivity by a larger share.", "The pure crystal's own force constants and scattering rates were calculated once beforehand, in 105 core-hours, which the runs below leave out.", "VASP prints its BRMIX warning once in a charged cell's first, rough run, since that starts from neutral atoms' density. That one is harmless."], "on r²SCAN": ["The guest is held so loosely that it would move by 0.82 Å (root mean square) along its softest direction at 300 K, against 0.08 Å in the pure crystal. Harmonic force constants describe that poorly, so these values are rough.", "In the large supercell it relaxed to roughly a turned or mirrored copy of its structure in the small one, with an atom 0.56 Å away from its place there. So only the large supercell's force constants are used."]}, "run_times": ["r²SCAN relaxation in VASP, 4 runs (65 to 217 atoms): 501 to 1,599 s each on 32 vCPUs (AMD EPYC, Intel Xeon).", "r²SCAN relaxation in VASP (65 atoms): 58 s on 16 vCPUs (AMD EPYC).", "r²SCAN force constants in VASP, 2 runs (65 atoms): 728 to 2,085 s each on 16 vCPUs (AMD EPYC).", "the change in the force constants, and the supercell's stability, 5 runs: 1 to 3 s each on 4 vCPUs (AMD EPYC, Intel Xeon).", "r²SCAN force constants in VASP, 9 runs (217 atoms): 932 to 1,523 s each on 32 vCPUs (AMD EPYC, Intel Xeon).", "the T-matrix, and the Boltzmann equation in phono3py: 327 s on 16 vCPUs (Intel Xeon).", "the scattering's phase shifts, for any resonances: 83 s on 16 vCPUs (AMD EPYC).", "HSE06 relaxation in VASP (65 atoms): 460 s on 16 vCPUs (AMD EPYC).", "HSE06 force constants in VASP, 3 runs (65 atoms): 809 to 2,596 s each on 16 vCPUs (AMD EPYC).", "PBEsol relaxation in VASP, 3 runs (65 atoms): 30 to 409 s each on 16 vCPUs (AMD EPYC, Intel Xeon).", "PBEsol force constants in VASP, 2 runs (65 atoms): 780 to 901 s each on 16 vCPUs (AMD EPYC).", "PBEsol relaxation in VASP, 3 runs (65 atoms): 165 to 591 s each on 32 vCPUs (AMD EPYC, Intel Xeon)."]}